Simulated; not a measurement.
{"formula": "PdSiF6", "space_group": "R-3", "property": "magnetic ground state among collinear orders", "method": {"name": "r²SCAN", "program": "dft", "known_error": "On insulators without a U in our tests, it told rightly whether a magnet has a net moment or is an antiferromagnet in 124 of 135, missed measured ordered moments by 0.4 μB on average, and gave an order to 9 of 22 that really have none. Its competing phases and elements may have used one too. Put on one zero, their energies agreed within 0.13 meV per atom in nine of ten, but about one magnetic run in fifty ended in another state."}, "notes": ["The moments are spins alone, and a site's is that within a sphere whose radius is about 0.4 of its atom's shortest bond."], "caution": "Some of these results are doubtful; see the notes after them.", "values": {"magnetic_order": "ferromagnetic", "kind_of_order_is_decided_in_this_method": false, "net_moment_μB_per_formula_unit": 2.0, "magnetisation_T": 0.25, "site_moments_μB": {"Pd": 1.49, "F": 0.06}, "list_of_orders": [{"order": "parallel spins", "energy_meV_per_magnetic_atom": 0}, {"order": "spins opposed in none of the Pd–Pd pairs at 4.91 Å and all at 5.28 Å", "energy_meV_per_magnetic_atom": 0.3}, {"order": "spins opposed in 2/3 of the Pd–Pd pairs at 4.91 Å and 1/3 at 5.28 Å", "energy_meV_per_magnetic_atom": 0.7}, {"order": "spins opposed in 2/3 of the Pd–Pd pairs at 4.91 Å and 2/3 at 5.28 Å", "energy_meV_per_magnetic_atom": 0.8}]}, "structure": {"cell": {"a": 4.914, "c": 13.374}, "sites": [["Pd", "3a", 0, 0, 0], ["Si", "3b", 0, 0, 0.5], ["F", "18f", -0.0028, 0.2804, 0.5729]], "relaxed_in": "r²SCAN", "starting_structure": "a calculated one from the Alexandria database"}, "ground_state": {"method": "r²SCAN", "program": "dft", "energy_above_hull_meV_per_atom": 0}, "notes_on_the_results": {"notes": ["By their coarse meshes of k-points, the list's energies can be several meV off.", "The lowest orders that were compared lie within 1 meV per magnetic atom of each other, so in this method the crystal would order only below about 10 K, if at all, unless other pairs of spins couple more strongly.", "The magnetic order is undecided, since the lowest states are too close to rank with confidence. One of them has opposed spins and no net moment, and the values are for another.", "This is the lowest state found from five collinear starts. The list's distances and energies, per Pd, are from rougher runs with fewer k-points, on the structure relaxed from parallel spins. With the full k-points, and relaxed only where that promised a gain, the best other state lies 0.3 meV per Pd higher. The gap depends on the order: in r²SCAN and on the same k-points, another state, with opposed spins and no net moment, has a gap that is 0.05 eV wider. The list leaves out the state without moments, which lies at +1346.", "Without a U, the gap in r²SCAN of a compound with moments on an open d shell can be several times too narrow."]}}